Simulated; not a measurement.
{"formula": "Li2ScNpSe4", "space_group": "P2/m", "property": "Mössbauer parameters", "of": {"nucleus": "237Np"}, "method": {"name": "r²SCAN", "program": "dft", "known_error": "In our tests its isomer shifts missed 6 measured ones by 6 mm/s on average, of a range of 92."}, "notes": ["The parameters are for atoms at rest. They are calculated with harder PAW data than usual. Velocities are for the γ ray of 59.54 keV. The coupling is eQVzz, for the ground level's tabulated quadrupole moment Q of +3886 mb (Stone, IAEA, INDC(NDS)-0833, 2021).", "The isomer shift is against NpAl₂, from the density at the nucleus by a straight line that is fitted to the measured shifts of 6 sites. So few sites, of which only one is in a metal, make the known error itself unsure. The one of Np(VI) was missed by 16 mm/s when it was left out of the fit. We haven't compared this nucleus's calculated couplings with measured ones.", "Spin–orbit coupling is left out, which can move the gradients at and beside Np. In our tests it moved some heavy elements' by next to nothing, and Bi's in Bi₂Se₃ by over half.", "The gradients are those of the magnetic state, whose order, uneven filling of the orbitals or slight distortion can give a site a gradient or an asymmetry that the structure's symmetry forbids.", "The remaining notes are on the crystal's structure and ground state.", "A partly filled 5f shell has several states in r²SCAN, and a calculation can end in one that is up to 0.1 eV per atom above the lowest, with another gap and another ranking of the magnetic orders.", "The ground state's moments on neptunium are the spins alone, without the orbital moments that spin–orbit coupling brings. The real moments on neptunium, and their order, may be quite different, or they may vanish.", "r²SCAN puts the filled 5f levels of neptunium too high and the empty ones too low, so the real gap may be much wider than r²SCAN's.", "With spin–orbit coupling a gap in r²SCAN is usually too narrow, so it needn't be nearer the real one than the gap without.", "r²SCAN can choose the wrong magnetic order, or give one to a crystal that really has none."], "caution": "The crystal's structure or ground state is in some doubt; see the notes after the results.", "structure": {"cell": {"a": 6.868, "b": 4.02, "c": 6.979, "beta": 109.71}, "sites": [["Li", "1a", 0, 0, 0], ["Li", "1f", 0, 0.5, 0.5], ["Sc", "1e", 0.5, 0.5, 0], ["Np", "1g", 0.5, 0, 0.5], ["Se", "2m", 0.2553, 0, 0.7672], ["Se", "2n", 0.2466, 0.5, 0.231]], "relaxed_in": "r²SCAN", "starting_structure": "a calculated one from the Alexandria database"}, "values": {"sites": {"Np": {"isomer_shift_mm_per_s": 20, "quadrupole_coupling_mm_per_s": null}}}, "ground_state": {"method": "r²SCAN", "program": "dft", "energy_above_hull_meV_per_atom": 28, "magnetic_order": "ferromagnetic", "kind_of_order_is_decided_in_this_method": false}, "notes_on_the_results": {"notes": ["At Np the calculation gives a quadrupole coupling eQVzz of +18.29 mm/s, from Vzz = +9.35 at 46° to its shortest bond (to Se) and η = 0.45, with Vzz in 10²¹ V/m².", "No quadrupole coupling is given as a value, since the f shell may be partly filled, and this calculation can't be relied on for which of its orbitals are filled.", "No hyperfine field is given, since at Np it usually comes mostly from the 5f electrons' orbital moment, which needs spin–orbit coupling.", "The remaining notes are on the crystal's structure and ground state.", "The magnetic order is undecided, since the lowest states are too close to rank with confidence.", "The gap depends on the order: in r²SCAN and on the same k-points, another state, with opposed spins and no net moment, has a gap that is 0.15 eV wider."]}, "run_times": {"this_property": ["r²SCAN single point with electric field gradients (8 atoms, 240 k-points, spin-polarised, 800 eV cutoff): 92 s on 16 vCPUs (Intel Xeon)."]}}